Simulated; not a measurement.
{"formula": "Rb2KNpO5", "space_group": "Immm", "property": "Mössbauer parameters", "of": {"nucleus": "237Np"}, "method": {"name": "r²SCAN", "program": "dft", "known_error": "In our tests its isomer shifts missed 6 measured ones by 6 mm/s on average, of a range of 92."}, "notes": ["The parameters are for atoms at rest. They are calculated with harder PAW data than usual. Velocities are for the γ ray of 59.54 keV. The coupling is eQVzz, for the ground level's tabulated quadrupole moment Q of +3886 mb (Stone, IAEA, INDC(NDS)-0833, 2021).", "The isomer shift is against NpAl₂, from the density at the nucleus by a straight line that is fitted to the measured shifts of 6 sites. So few sites, of which only one is in a metal, make the known error itself unsure. The one of Np(VI) was missed by 16 mm/s when it was left out of the fit. We haven't compared this nucleus's calculated couplings with measured ones.", "Spin–orbit coupling is left out, which can move the gradients at and beside Np. In our tests it moved some heavy elements' by next to nothing, and Bi's in Bi₂Se₃ by over half.", "The remaining notes are on the crystal's structure and ground state.", "Where empty 5f levels set the gap, that in r²SCAN can be far narrower than a hybrid functional's, and we haven't tested it against measurement.", "With spin–orbit coupling a gap in r²SCAN is usually too narrow, so it needn't be nearer the real one than the gap without."], "values": {"sites": {"Np": {"isomer_shift_mm_per_s": -82, "quadrupole_coupling_mm_per_s": -94.35, "Vzz_1e21_V_per_m2": -48.2, "asymmetry": 0.08, "Vzz_axis": "along a (towards a neighbouring O)"}}}, "structure": {"cell": {"a": 4.324, "b": 6.222, "c": 13.013}, "sites": [["Rb", "4i", 0, 0, 0.276], ["K", "2b", 0, 0.5, 0.5], ["Np", "2d", 0.5, 0, 0.5], ["O", "2c", 0.5, 0.5, 0], ["O", "8l", 0, 0.2803, 0.1066]], "relaxed_in": "r²SCAN", "starting_structure": "a calculated one from the Alexandria database"}, "ground_state": {"method": "r²SCAN", "program": "dft", "energy_above_hull_meV_per_atom": 14, "magnetic_order": "none"}, "run_times": {"this_property": ["r²SCAN single point with electric field gradients (9 atoms, 240 k-points, 800 eV cutoff): 42 s on 4 vCPUs (Intel Xeon)."]}}